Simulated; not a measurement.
{"formula": "CaAu2Si2", "space_group": "I4/mmm", "property": "Seebeck coefficient against doping and temperature", "of": {"carriers": "electrons"}, "method": {"name": "Boltzmann equation at a constant relaxation time, on HSE06's bands with spin–orbit coupling, as our own script fitted them to its levels and r²SCAN's", "program": "The DFT code and BoltzTraP2 26.3.1", "known_error": "In our tests on five undoped semimetals at 300 K, it had the wrong sign in two, and missed the measured coefficients by 8 to 79 μV/K, while it gave another, Fe₂VAl, a false gap of about 1 eV. In later tests with the DFT code on ScAs and WSi₂, whose bands overlap by over 1 eV, it had the right signs, and missed their small coefficients by up to 7 μV/K. Our only test on a doped crystal whose bands overlap by over 0.1 eV in r²SCAN was Cu₃SbSe₄, which is really a semiconductor, and there it missed measured coefficients by up to 370 μV/K."}, "notes": ["Each mass is that of one parabolic band with as many electrons and the same conductivity or Seebeck coefficient. Those are of the electrons alone, and count the undoped crystal's own among them.", "The values without an axis are for grains of all orientations side by side.", "While one sign of carrier conducts, the coefficient depends on how the relaxation time changes with energy, and not on its length. The second set of values has scattering in proportion to the density of states, which in doped crystals missed measurements by more, nearly always falling short, and sometimes had the wrong sign. Among undoped semimetals it had the measured sign in CoSi, NbP, NbAs, TaAs and ScAs, but on r²SCAN's bands not in Fe₂VAl.", "Doping only moves the Fermi level in the static crystal's bands, which is crude at 10²¹ per cm³. Phonon drag and polarons are left out, and whether the crystal can be so doped or so heated isn't calculated."], "caution": "Some of these results are doubtful; see the notes after them.", "values": {"seebeck_coefficient_microvolt_per_K": null}, "structure": {"cell": {"a": 4.329, "c": 10.056}, "sites": [["Ca", "2a", 0, 0, 0], ["Au", "4d", 0, 0.5, 0.25], ["Si", "4e", 0, 0, 0.3851]], "relaxed_in": "r²SCAN", "starting_structure": "a calculated one from the Materials Project"}, "ground_state": {"method": "r²SCAN", "program": "dft", "energy_above_hull_meV_per_atom": 0, "magnetic_order": "none"}, "notes_on_the_results": {"notes": ["The interpolation misses further points by about 17 meV, which is more than our check allows. So the figures are only a guide, and aren't counted as this crystal's values.", "The bands are r²SCAN's, corrected by a fit to HSE06's own levels at 78 k-points. Near the edges the fit misses a point that is left out of it by about 18 meV, on average.", "The bands have an overlap of 3.85 eV, against an overlap of 3.41 eV in r²SCAN with spin–orbit coupling. A narrow gap or an overlap can change much with the method, and these results with it.", "Within 0.3 eV of their bottom, the conduction bands have minima at the zone-boundary point k = (0.5, 0.5, 0.5) (2 valleys). Here k is in the reciprocal axes of the conventional cell. Valleys with a barrier of under 15 meV between them count as one.", "BoltzTraP2 interpolated the bands from 794 k-points that symmetry leaves distinct, and misses further points in and around the overlap by about 17 meV.", "If the real crystal has a gap, even HSE06 may leave it too narrow or closed, since the structure was relaxed without one, which can move the bonds that set it.", "The undoped crystal's own electrons and holes change the coefficient by 10 μV/K or more up to 10²¹ per cm³ at 300 K, up to 10²¹ at 600 K and up to 10²¹ at 900 K, and the second set's often at heavier doping and lower temperature too. Those values, of which some even have their sign reversed, hang on the overlap, and on giving electrons and holes the same relaxation time.", "The undoped values hang on the overlap, and the coefficient above all on the assumption that electrons and holes have the same relaxation time. At 600 and 900 K the two sets disagree even in its sign, so the bands alone don't settle it.", "No doping that was calculated gives the coefficient the carriers' own sign, so they have no power factor."]}, "run_times": {"this_property": ["r²SCAN+SOC single point with band energies, 9 runs (5 atoms, 512 k-points): from 10 s (bands at 39 k-points) to 20 s (bands at 131 k-points) on 16 vCPUs (AMD EPYC), summing to 2.1 min.", "r²SCAN+SOC single point with band energies, 2 runs (5 atoms, 512 k-points): 16 s (bands at 12 k-points) and 19 s (bands at 4 k-points) on 4 vCPUs (AMD EPYC).", "Gaussian-process model of a hybrid's correction to the bands, 4 runs: 1 to 2 s each on 4 vCPUs (AMD EPYC), summing to 6 s.", "HSE06+SOC single point with band energies, 3 runs (5 atoms, 75 k-points, light settings): from 3.0 min (bands at 20 k-points) to 5.0 min (bands at 26 k-points) on 16 vCPUs (AMD EPYC), summing to 12 min.", "BoltzTraP2, band interpolation and Boltzmann transport (5 atoms, 9 bands, 794 irreducible k-points): 35 s on 4 vCPUs (AMD EPYC).", "BoltzTraP2, band interpolation and search for valleys (5 atoms, 9 bands, 794 irreducible k-points): 26 s on 4 vCPUs (AMD EPYC).", "Together these used 3.8 vCPU-hours."]}}